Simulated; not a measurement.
{"formula": "PrNbO4", "space_group": "C2/c", "property": "elastic stiffness", "method": {"name": "r²SCAN, from the stresses under strains of about 1% with the atoms relaxed, at 0 K", "program": "our DFT code", "known_error": "In our tests of r²SCAN on semiconductors and insulators without moments, the bulk modulus was typically 6% from the measured one (167 crystals), and the shear modulus 4%, mostly too high (57)."}, "notes": ["The constants are the independent ones, in Voigt's notation, with x along a and y in the plane of a and b.", "The first three moduli are a polycrystal's, as Hill's means of Reuss's and Voigt's bounds, and they give the sound speeds and the Debye temperature. The hydrostatic bulk modulus is a single crystal's, in the limit of zero pressure. The minimum conductivity is Cahill's estimate of what vibrations alone would carry in the same solid fully disordered, at high temperature, and isn't the crystal's.", "An elastically stable crystal can still have unstable vibrations.", "With 4f held in the core, any softening from those electrons' order or their response to a strain is left out. In our tests on 19 such crystals of trivalent lanthanides, eight of them elements, the bulk modulus was typically 4% from the measured one.", "The remaining notes are on the crystal's structure and ground state.", "Pr is calculated as trivalent, with its 4f electrons held in the core, so their moment and levels are left out. Its PAW file is pslibrary's, regenerated with an added f projector that was set by agreement with VASP.", "Pr's filled 4f level can really lie above the anions' bands, and narrow the gap greatly.", "The gap in r²SCAN is usually too narrow, unless a real 4f level lies inside it."], "caution": "Some of these results are doubtful; see the notes after them.", "values": {"bulk_modulus_GPa": 110, "shear_modulus_GPa": 40.7, "young_modulus_GPa": 109, "poisson_ratio": 0.34, "elastically_stable": true, "elastic_constants_GPa": {"C11": 180, "C12": 51.3, "C13": 119, "C22": 186, "C23": 96.9, "C33": 253, "C44": 52.7, "C55": 52.4, "C66": 35.0, "C15": 47.4, "C25": 8.9, "C35": -23.4, "C46": 9.1}, "density_g_per_cm3": 6.01, "hydrostatic_bulk_modulus_GPa": 92.3, "bulk_modulus_bounds_GPa": [92.3, 128], "shear_modulus_bounds_GPa": [30.1, 51.4], "universal_anisotropy_index": 3.9, "bulk_over_shear_modulus": 2.71, "young_moduli_along_x_y_z_GPa": [54.2, 138, 80.1], "linear_compressibilities_along_x_y_z_per_TPa": [8.92, 5.06, -3.14], "longitudinal_sound_speed_km_per_s": 5.23, "transverse_sound_speed_km_per_s": 2.6, "mean_sound_speed_km_per_s": 2.92, "debye_temperature_K": 363, "minimum_lattice_thermal_conductivity_W_per_m_K": 1.0}, "structure": {"cell": {"a": 7.382, "b": 11.471, "c": 5.237, "beta": 132.08}, "sites": [["Pr", "4e", 0, 0.1281, 0.25], ["Nb", "4e", 0, 0.6097, 0.25], ["O", "8f", 0.1516, 0.2932, 0.6595], ["O", "8f", 0.2419, 0.4658, 0.1787]], "relaxed_in": "r²SCAN", "starting_structure": "a calculated one from the Materials Project"}, "ground_state": {"method": "r²SCAN", "program": "our DFT code", "energy_above_hull_meV_per_atom": 0, "magnetic_order_without_4f_moments": "none"}, "notes_on_the_results": {"notes": ["The crystal is so anisotropic that its polycrystal's moduli are only a rough guide."]}, "run_times": {"this_property": ["Our DFT code, r²SCAN relaxation in a fixed cell for the elastic constants, 5 runs (12 atoms, 120 k-points): from 20 s (1 step) to 64 s (6 steps) on 4 vCPUs (Intel Xeon), summing to 2.9 min.", "Our DFT code, r²SCAN relaxation in a fixed cell for the elastic constants, 4 runs (12 atoms, 120 k-points): from 10 s to 13 s (both of those: 5 steps) on 16 vCPUs (AMD EPYC), summing to 48 s.", "Together these used 24 vCPU-minutes."]}}